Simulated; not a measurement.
{"formula": "La3Y2NbN6", "space_group": "C2/m", "property": "band gap", "method": {"name": "HSE06, without phonons or spin–orbit coupling", "program": "our DFT code", "known_error": "In our tests HSE06 closed several narrow gaps, of up to 0.3 eV, and an optical one of 0.75 eV. A zero can also be false where the real crystal has a lower symmetry."}, "notes": ["The calculation keeps the crystal's symmetry, so it could miss a gap that needs orbitals or charges to order, or atoms to pair."], "structure": {"cell": {"a": 6.019, "b": 10.417, "c": 6.182, "beta": 108.83}, "sites": [["La", "2a", 0, 0, 0], ["La", "4g", 0, 0.3333, 0], ["Y", "4h", 0, 0.1668, 0.5], ["Nb", "2d", 0, 0.5, 0.5], ["N", "4i", 0.2661, 0, 0.7193], ["N", "8j", 0.2236, 0.3475, 0.7126]], "relaxed_in": "r²SCAN", "starting_structure": "a calculated one from the Alexandria database"}, "values": {"band_gap_eV": 0.0}, "ground_state": {"method": "r²SCAN", "program": "our DFT code", "energy_above_hull_meV_per_atom": 62, "band_gap_eV": 0.0, "magnetic_order": "none"}, "repeats": [{"of": "relaxation and ground state", "report": ["VASP relaxed La₃Y₂NbN₆ again in r²SCAN, from our DFT code's structure but with its own starting spins, with VASP's own PAW files and energies of the elements. Our DFT code's values are in brackets.", "It has space group C2/m, with a = 6.026 Å (6.019 Å), b = 10.409 Å (10.417 Å), c = 6.186 Å (6.182 Å), β = 108.96° (108.83°), and no atom shifted by more than 0.005 Å within the cell.", "Formation energy: −1.594 eV per atom (−1.588).", "Volume: 15.29 Å³ per atom (15.29).", "Gap in HSE06: 0.00 eV (0.00).", "Gap in r²SCAN: 0.00 eV (0.00)."], "run_times": {"this_calculation": ["The learned potential PET-OMat, finite-difference Hessian to precondition DFT's relaxation, 2 runs (12 atoms): 7 to 8 s each on 4 vCPUs.", "Our DFT code, HSE06 single point with band energies (12 atoms, 18 k-points, bands at 3 k-points): 14 s on 16 vCPUs (AMD EPYC)."]}}], "run_times": {"this_property": ["Our DFT code, HSE06 single point with band energies (12 atoms, 84 k-points, bands at 9 k-points): 29 s on 16 vCPUs (AMD EPYC).", "Our DFT code, HSE06 single point (12 atoms, 84 k-points): 22 s on 16 vCPUs (AMD EPYC).", "Together these used 14 vCPU-minutes."]}}